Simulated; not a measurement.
{"formula": "CaAl2O4", "space_group": "P2_1/m", "property": "point defect", "of": {"defect": "Li on Ca's site"}, "method": {"name": "DD-RSH-CAM supercell at one k-point, with the atoms held where r²SCAN left them after a search in PBEsol, and corrected for its size", "program": "VASP 6.6.1, with our DFT code for the band gap and the permittivities, and pydefect 0.10.1 for the correction", "known_error": "Four deep acceptors' levels were 0.4 to 1.2 eV deeper than measured."}, "notes": ["Charges from +1 to −1 were calculated, in a supercell of 112 atoms whose images lie 11.0 Å apart. There, at one mean-value k-point, away from Γ, VASP relaxed seven defect structures with PBEsol, and then, with r²SCAN, the best at each charge that the defect held. A relaxation stops, often at its first step in the second functional, once it is predicted to gain under 4 meV more in the first or 8 meV in the second, and that gain is counted. One that runs out of steps may have up to 50 meV left. The size correction (after Kumagai and Oba) uses a static permittivity of 8.9 to 10.4 by axis.", "VASP then ran DD-RSH-CAM on four of the defect's structures and on the perfect cell, with the atoms held. Those are the states that were stable in r²SCAN or might become so, and the hybrid hasn't tested any other charge. The valence-band top is the perfect cell's highest level, moved by r²SCAN's step from its k-point to the true top, and the gap of 8.8 eV is DD-RSH-CAM's by our DFT code. DD-RSH-CAM's share of exact exchange falls from 100% at short range to 32% at long range, which is the inverse of the crystal's electronic permittivity, and is half way between at 0.3 Å.", "This Li has no valence electron left to give once the defect's charge is −1, so at +1 the further holes are on the host's atoms, some of which may have formed a new bond. Only the nearest neighbours are listed, so longer bonds may be left out.", "The remaining notes are on the crystal's structure and ground state.", "The gap in r²SCAN is typically 20 to 30% too narrow, by our tests."], "caution": "Some of these results are doubtful; see the notes after them.", "structure": {"cell": {"a": 5.559, "b": 3.762, "c": 7.052, "beta": 101.4}, "sites": [["Ca", "2e", 0.2312, 0.25, 0.4282], ["Al", "2e", 0.3464, 0.25, 0.8712], ["Al", "2e", 0.8442, 0.25, 0.8877], ["O", "2e", 0.0424, 0.25, 0.6969], ["O", "2e", 0.1433, 0.25, 0.0746], ["O", "2e", 0.5568, 0.25, 0.6934], ["O", "2e", 0.6421, 0.25, 0.0715]], "relaxed_in": "r²SCAN", "starting_structure": "a calculated one from the Materials Project"}, "values": {"host_band_gap_eV": 8.77, "stable_charges": [1, 0, -1], "further_charges_may_be_stable": true, "transition_levels": [{"charges": "+1/0", "above_valence_band_eV": 1.07, "below_conduction_band_eV": 7.71}, {"charges": "0/-1", "above_valence_band_eV": 2.1, "below_conduction_band_eV": 6.68}]}, "ground_state": {"method": "r²SCAN", "program": "our DFT code", "energy_above_hull_meV_per_atom": 0, "magnetic_order": "none"}, "notes_on_the_results": {"notes": ["As the Fermi level rises through the gap, the defect's charge goes from +1 to 0, then −1. (+1/0) lies 1.07 eV above the valence-band top and 7.71 eV below the conduction-band bottom. (0/−1) lies 2.10 eV above the valence-band top and 6.68 eV below the conduction-band bottom.", "Counting from the valence-band top, the study from r²SCAN's energies, in HSE06's gap of 6.9 eV, has (0/−1) at 1.33 eV. That puts (0/−1) 5.55 eV below HSE06's conduction-band bottom. That study's energy at a charge of 0 isn't plain r²SCAN's, whose self-interaction tends to spread a carrier. The trapped hole's energy is taken from its orbital, as calculated in the same structure without that carrier.", "At a charge of −1, it has 7 O at 2.25 to 2.61 Å, where Ca had 7 O at 2.33 to 2.47 Å. At a charge of 0, with one unpaired electron and 85% of the atoms' spin on one O, it has 6 O at 1.97 to 2.65 Å, where Ca had 7 O at 2.33 to 2.47 Å, and lies 0.5 Å off the site. At a charge of +1, it has 7 O at 1.99 to 2.50 Å, where Ca had 7 O at 2.33 to 2.47 Å, and lies 0.3 Å off the site, and one O atom has moved 0.8 Å towards the defect's site.", "At a charge of +1, DD-RSH-CAM leaves a force of 1.4 eV/Å, net of any in the perfect cell, on an atom, so that state might gain up to some tenths of an eV by relaxing. With self-interaction taken out, the study in r²SCAN traps a hole 1.33 eV from the valence-band top, at a charge of 0. Methods can differ by half an eV or more on such a carrier, even on one structure.", "No starting structure put a second hole into the first one's distortion, so a state with two may lie lower than any here, which would deepen its level or add one.", "In the study in r²SCAN, the last hole at a charge of +1 is bound hardly more deeply, if at all, than one that traps itself in the perfect crystal, which gains 0.69 eV with its self-interaction avoided. So it may belong or pass to the host, and that charge may not be stable. In our tests on nine oxides of Zn, Cd or main-group metals, DD-RSH-CAM's gap was always wider than the measured one, by 0.7 eV on average. So this gap may be too wide, and levels may lie nearer one edge or both than is given."]}, "run_times": {"this_property": ["Our DFT code, r²SCAN DFPT permittivity and Born charges with their ground state (14 atoms, 60 k-points, further k-points of its own for the field's response): 9 s on 16 vCPUs (AMD EPYC).", "Our DFT code, RPA@r²SCAN dielectric matrix at one q-point with its ground state (14 atoms, 4 k-points, 1,298 empty bands, 150 eV screening cutoff): 14 s on 16 vCPUs (AMD EPYC).", "Our DFT code, DD-RSH-CAM single point (14 atoms, 36 k-points): 20 s on 16 vCPUs (AMD EPYC).", "Our DFT code, DD-RSH-CAM's screened stand-in single point with band energies (14 atoms, 36 k-points, bands at 4 k-points): 32 s on 16 vCPUs (AMD EPYC).", "Our DFT code, r²SCAN single point (14 atoms, 60 k-points): 4 s on 4 vCPUs (AMD EPYC).", "Our DFT code, HSE06 single point with band energies (14 atoms, 36 k-points, bands at 4 k-points): 27 s on 16 vCPUs (AMD EPYC).", "Our DFT code, r²SCAN single point with band energies (14 atoms, 128 k-points, bands at 4 k-points): 10 s on 4 vCPUs (AMD EPYC).", "Our DFT code, r²SCAN DFPT Γ-point phonons, permittivity and Born charges with their ground state (14 atoms, 60 k-points, further k-points of its own for the field's response): 17 s on 16 vCPUs (AMD EPYC).", "pydefect, finite-size charge corrections, 16 runs: 2 to 3 s each on 4 vCPUs (AMD EPYC), summing to 38 s.", "Its runs, timed or not, include those on the perfect crystal, and the semilocal search for the defect's structures."]}}